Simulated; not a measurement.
{"formula": "Cr2FeIr", "space_group": "Immm", "property": "Bader charges", "method": {"name": "r²SCAN, with Bader's analysis of the density", "program": "our DFT code", "known_error": "In our tests on over 100 crystals, our DFT code's and VASP's mean charges of an element differed by 0.01 e in the median, and by about 0.3 e at most, in perchlorates, where our DFT code's match a calculation with all the electrons."}, "notes": ["A Bader charge is not an oxidation state: in a salt it's usually smaller, and in an alloy it also counts how the atoms share the space.", "Our own script averages the atoms' charges, and gives any maximum of the density on a bond between two like atoms of a non-metal or metalloid to those atoms.", "Electrons between the atoms, as in an electride, count as an atom's unless the density has a maximum there.", "The values leave out spin–orbit coupling.", "The remaining notes are on the crystal's structure and ground state.", "r²SCAN puts the magnetic metals Cr, Fe and Co too low in energy beside many of their compounds, so one that has been made can seem unstable, most of all where that element is among its competing phases.", "r²SCAN can give a metal moments that are too large, or that the real one lacks, and can choose the wrong order.", "r²SCAN's large moments on Cr made several metals' volumes over 5% too large in our tests."], "values": {"mean_charges_e": {"Cr": 0.65, "Fe": 0.21, "Ir": -1.5}, "mean_basin_volumes_Å3": {"Cr": 10.8, "Fe": 11.6, "Ir": 20.0}}, "structure": {"cell": {"a": 3.545, "b": 3.777, "c": 7.945}, "sites": [["Cr", "4i", 0, 0, 0.2439], ["Fe", "2b", 0, 0.5, 0.5], ["Ir", "2d", 0.5, 0, 0.5]], "relaxed_in": "r²SCAN", "starting_structure": "a calculated one from the Alexandria database"}, "ground_state": {"method": "r²SCAN", "program": "our DFT code", "energy_above_hull_meV_per_atom": 101, "magnetic_order": "antiferromagnetic"}, "notes_on_the_results": {"notes": ["The remaining notes are on the crystal's structure and ground state.", "The crystal's relaxation began in space group I4/mmm with 4 atoms in the primitive cell, and didn't keep that symmetry."]}, "run_times": {"this_property": ["Our DFT code, r²SCAN single point with Bader charges (8 atoms, 784 k-points, spin-polarised): 43 s on 16 vCPUs (AMD EPYC)."]}}